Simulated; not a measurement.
{"film": "amorphous In–Ga–Zn oxide (In:Ga:Zn = 1:1:4)", "defect": "one F in place of an O", "series": "F atoms in place of O in amorphous In–Ga–Zn oxide (In:Ga:Zn = 1:1:4), from site to site", "method": "Plane-wave PAW DFT in our DFT code, at the one k-point (¼, ¼, ¼) and at the film's own fixed lattice. r²SCAN found the structures, with the middle of a smooth cutoff at 330 eV in the searches and then at 540 eV. HSE06, DD-PBE0 and HISS are single points at those structures, at 510 eV. DD-PBE0 has 1/ε∞ = 0.272 of exact exchange, by the film's calculated ε∞, and HISS is a double range-separated hybrid. An even number of electrons was relaxed without spin, and then tested for a lower magnetic state in r²SCAN, but not in the hybrids. \"HSE06, relaxed\" is no single point, but has each structure converged again in HSE06. At each charge DFT relaxed starting structures about the site. Where a first round of those gave a form of the wanted sort, with an even number of electrons, a learned potential proposed more. The lowest form of that sort was taken, which needn't be the lowest in the cell. Where hops were searched, it then settled, step by step, into any lower minimum that it reaches with its charge kept, either over less than 0.2 eV or, if that minimum is no hop away, by a way no higher than its lowest hop. The film wasn't annealed about it. At +1 it's the ion F⁻ at the chosen O's site, or within 2.5 Å of it. At −1, r²SCAN searched for a form that traps two further electrons on metals, of which one lies within 4.2 Å of that site or of the ion. Where there is none, or the level (+1/−1) lies over the conduction edge, it's a shallow donor as far as this search shows, and any such trap is at most metastable. Its starts had the ion at or beside its site, so that form and level are for an ion that has had no time to diffuse away. Parting into a neutral vacancy and a distant ion is often lower, and is estimated apart, where both were calculated. That adds the vacancy's formation energy to that of the added ion that is its cell's lowest in r²SCAN, with no interaction or barrier. Charge 0 wasn't searched, since all three traps of one electron that we tested gave it to the band in a larger cell. A formation energy has the Fermi level at the same method's conduction edge, counts F from ½F₂ and O from ½O₂ at rest, and has Kumagai and Oba's correction for a charge's images. A level (q/q′) is the Fermi level at which those charges' lowest forms tie. Unless they say otherwise, levels are counted from the same method's conduction edge in the perfect cell, with its atoms at rest, so a positive one is in the band. The valence edge is that cell's highest filled level, and a level under it means that the holes would rather be in the band. Two charges' forms may lie at different places, and what is calculated from both then includes the energy of that move. The edges are from a 2×2×2 mesh through Γ. Electrons that spread over more than a quarter of the atoms are the band's, and give no value. Atoms' charges and spins, lengths and harmonic wavenumbers are r²SCAN's, the last with all but the defect's own atoms held. A free energy adds the ideal gases, those atoms' modes and an O₂'s spin states, less the chosen O's three modes for each O of the film that those atoms include or replace, and no other change in the film's vibrations or edges. To see whether the glass itself had relaxed, each of r²SCAN's forms was undone and relaxed, which can miss a gain. A form one hop away wasn't, and may include one. It's the end of a hop that was recorded, and others may end lower. In, Ga and Zn count as bonded to O, F or N within 2.65, 2.35 and 2.5 Å, and to Cl within 0.35 more. Two anions are bonded within 2.1 Å, or 2.3 with Cl. A metal's count of O leaves out an added O₂. Its bond to O is broken or made if it passes that length by 0.15 Å on both sides. Coordinates are in Å from the middle of the defect's anions, or from the O that has most of a lone hole, as are a form's distances to the chosen site and to other forms. The film's change leaves out any atom that is added or taken out, with its bonds.", "film's_making": "The film is modelled by 6 cubic, periodic and stoichiometric cells of 156 atoms, with no surface and no hydrogen of their own. A learned potential cooled each from a melt, at 10 K/ps from 1,900 to 700 K, at no pressure. 2 more of this film's cells were dropped for beginning to crystallise. r²SCAN relaxed the cells to zero pressure, though a cube keeps a shear stress of about 1 GPa, and aged them: it put a vacancy (neutral, and +2) or a proton at each O, or a hydride beside each metal atom, relaxed, undid that and relaxed again, and kept any form that was over 0.04 eV lower with no O–O or metal–metal bond. A wider search can still find lower ones. A sputtered or ALD film isn't made so, and its structure may differ.", "known_errors": "At 30 sites of ten such defects in three compositions, r²SCAN's search was repeated with up to twice the starts and other random shakes. Of their 55 forms, 51 kept their energy within 0.05 eV. The other four differed by 0.3 to 0.5 eV (20 to 35% of r²SCAN's mean gap), two each way, so a search can miss a lower form. The two that fell were among the five traps beside F or Cl, so the level (+1/−1) may well be too high, there by 0.15 eV. In cells four times as large, relaxed again in r²SCAN at the lower cutoff and with no new search, 55 formation energies moved by 0.13 eV, and 39 levels by 0.12 (root mean squares; both about 9% of that gap). Those of charged added O, of two holes and of two trapped electrons moved by up to 0.5. At the same structures, 16 r²SCAN levels differed in VASP by 0.04 eV, and 47 formation energies by 0.08 (root mean squares; 3 and 6% of that gap). From each method's conduction edge, 27 two-electron levels of added O, and of N, F or Cl in an O's place, lay on average 0.60 eV higher in r²SCAN than in the RPA with G₀W₀'s edge, and 0.42 higher in HSE06 (20 and 14% of G₀W₀'s gap). DD-PBE0's and HISS's differed from the RPA's by 2 and 4% of it (root mean squares).", "lab_check": "No energy or level of this defect in an amorphous film was compared with a measurement, so those and their trends with composition are unchecked. In crystals, the enthalpies of making ZnF₂ and GaF₃ from their metals' oxides and F₂, with O₂ given off, were compared with measured ones, at 298 K and with r²SCAN's harmonic modes. HSE06's were 2.5% off (0.05 eV for each F; a root mean square), within our bar of 0.2 eV, r²SCAN's and DD-PBE0's 3%, and HISS's 6%. In crystalline In₂O₃ and ZnO, r²SCAN's search found no form that traps further electrons. That agrees with measured films of In₂O₃ and (Mg,Zn)O, in which F is a shallow donor, though most of their F gives no carrier. HSE06's gap of amorphous InGaZnO₄ is 21% under measured ones, and DD-PBE0's and HISS's are 8 to 9% over.", "cell": {"atoms": "In12 Ga12 Zn48 O84", "side_Å": 12.52, "film's_density_g/cm³": 5.7}, "site": "cell 4, site 130 (InGaZn), an O that was chosen at random, apart from its cell's others, though its defect then led to a lower form of the cell", "that_O_in_the_perfect_film": {"its_metals_(and_how_many_O_each_has)": "Ga at 1.84 Å (4 O), Zn at 1.92 Å (4 O), In at 2.17 Å (6 O)", "Bader_charge_e": -1.3, "electron's_potential_energy_over_the_mean_at_O_eV": 0.31, "atoms_within_3.5_Å_of_it_xyz": "O 0.00 0.00 0.00; Ga -0.53 -1.10 -1.38; Zn 1.07 1.49 -0.54; In 0.08 -1.62 1.44; O -0.24 -2.71 -0.38; O 2.25 -1.24 1.13; O 1.51 2.17 1.30; O -2.35 -1.02 -1.54; Zn 1.97 0.50 2.19; O -0.29 2.32 -1.92; O -2.05 -1.44 1.75; O 0.22 -0.72 -2.97; O 0.42 -0.14 3.27; Zn -0.22 2.82 1.78; O -1.71 1.74 2.44; Zn -3.25 -1.17 0.17"}, "cell's_gap_eV": {"r²SCAN": 1.3, "HSE06": 2.49, "DD-PBE0": 3.4, "HISS": 3.38, "HSE06, relaxed": 2.52}, "calculated_static_permittivity_in_the_correction": 12.2, "charges": [{"charge": "+1", "starting_structures": "26", "it_is": "a fluoride ion", "its_anions": [{"atom": "F", "its_metals_(and_how_many_O_each_has)": "Zn at 1.98 Å (3 O), In at 2.19 Å (5 O)", "Bader_charge_e": -0.8}], "from_the_chosen_site_Å": 0.12, "film's_change": {"furthest_move": "Ga by 1.06 Å", "move_over_0.5_Å": "1 Ga and 2 Zn", "bonds_broken": "2 Zn–O", "bonds_made": "1 In–O, 1 Ga–O and 1 Zn–O"}, "atoms_within_3.5_Å_xyz": "F 0.00 0.00 0.00; Zn 1.11 1.53 -0.57; In 0.08 -1.69 1.38; O 2.27 -1.29 0.99; Ga -0.43 -2.10 -1.92; O 1.55 2.09 1.27; O -0.24 2.21 -1.89; O -0.01 -2.93 -0.30; Zn 1.98 0.43 2.21; O -2.00 -1.48 1.69; O -2.17 -1.54 -1.65; O 0.45 -0.37 3.11; O 0.34 -0.88 -3.02; Zn -0.16 2.73 1.82; Zn -3.10 -1.25 0.02; O -1.67 1.69 2.42; Zn -0.46 0.86 -3.36", "its_own_atoms'_wavenumbers_cm⁻¹": [394, 230, 139], "formation_energy_eV": {"r²SCAN": -1.37, "HSE06": -1.13, "DD-PBE0": -0.75, "HISS": -0.77, "HSE06, relaxed": -1.11}, "of_which_the_images'_correction_in_r²SCAN_eV": 0.11, "to_add_for_a_free_energy_eV": {"against": "1 bar of F₂ and 0.2 bar of O₂"}}, {"charge": "−1", "starting_structures": "42, of which 25 shared their charge with a band, or had no bond to hold it", "it_is": "a fluoride ion, with two electrons trapped near it", "its_anions": [{"atom": "F", "its_metals_(and_how_many_O_each_has)": "Zn at 2.00 Å (3 O), In at 2.16 Å (5 O)", "Bader_charge_e": -0.8}], "trapped_electrons": {"of_the_highest_filled_level": "Zn with 3 O has 11% (and gains 0.42 e), Zn with 3 O has 10% (and gains 0.36 e), Zn with 3 O has 8% (and gains 0.32 e)", "closest_of_those_metals": "Zn–Zn at 2.43 Å, against 2.82 in the perfect film"}, "from_the_chosen_site_Å": 0.17, "film's_change": {"furthest_move": "O by 2.64 Å", "move_over_0.5_Å": "2 O, 1 Ga and 4 Zn", "bonds_broken": "6 Zn–O", "bonds_made": "1 In–O, 1 Ga–O and 4 Zn–O"}, "atoms_within_3.5_Å_xyz": "F 0.00 0.00 0.00; Zn 1.16 1.54 -0.51; In 0.03 -1.67 1.37; O 2.22 -1.33 1.06; O -0.16 2.19 -1.85; Ga -0.46 -2.15 -1.88; O 1.53 2.06 1.34; O -0.01 -2.97 -0.27; Zn 1.95 0.40 2.26; O -2.03 -1.49 1.73; O 0.33 -0.93 -2.97; O -2.21 -1.62 -1.56; O 0.40 -0.40 3.13; Zn -0.26 2.66 1.86; Zn -3.16 -0.97 0.12; Zn -0.44 0.84 -3.31; O -1.81 1.70 2.43", "its_own_atoms'_wavenumbers_cm⁻¹": [397, 233, 136], "trapped_electrons'_Kohn–Sham_level_from_the_conduction_edge_eV": {"r²SCAN": -0.63, "HSE06": -1.4, "DD-PBE0": -2.24, "HISS": -1.99, "HSE06, relaxed": -1.36}, "formation_energy_eV": {"r²SCAN": 0.19, "HSE06": 0.1, "DD-PBE0": -0.26, "HISS": 0.04, "HSE06, relaxed": 0.07}, "of_which_the_images'_correction_in_r²SCAN_eV": 0.04, "to_add_for_a_free_energy_eV": {"against": "1 bar of F₂ and 0.2 bar of O₂"}}], "between_the_charges'_forms_in_r²SCAN_Å": {"+1 and −1": 0.1}, "levels_from_the_conduction_edge_eV": {"(+1/−1)": {"r²SCAN": 0.78, "HSE06": 0.62, "DD-PBE0": 0.25, "HISS": 0.41, "HSE06, relaxed": 0.59}}, "stablest_of_these_charges_at_the_conduction_edge,_before_any_hop": {"r²SCAN": "+1", "HSE06": "+1", "DD-PBE0": "+1", "HISS": "+1", "HSE06, relaxed": "+1"}, "those_methods_agree_on_it": true, "notes": ["Adding this defect and undoing it lowered the cell by 0.63 eV in r²SCAN, so the search began again from the lower cell, in which the chosen O may have moved, and all values are counted from that.", "In r²SCAN, HSE06, DD-PBE0, HISS and relaxed HSE06 it's a shallow donor here, unless the ion can leave its site behind, and this form at −1 is at most metastable."], "note_on_the_runs": "A run of rough relaxations has up to four, with the time of all and the steps of the longest.", "run_times": ["rough r²SCAN relaxations of a search, in our DFT code, 65 runs (156 atoms): 66 to 2,818 s each on 4 vCPUs (AMD EPYC, Intel Xeon).", "relaxations with a learned potential, and not DFT, 2 runs (156 atoms): 5 to 7 s each on one shared H100.", "r²SCAN relaxation and single point, in our DFT code, 3 runs (156 atoms): 152 to 177 s each on 8 vCPUs (AMD EPYC).", "single points in HSE06, DD-PBE0, HISS, with the search for lower states, in our DFT code, 3 runs (156 atoms): 505 to 579 s each on 16 vCPUs (AMD EPYC 9R45).", "HSE06 relaxation and single point, in our DFT code, 3 runs (156 atoms): 331 to 436 s each on 16 vCPUs (AMD EPYC 9R45).", "r²SCAN force constants by finite differences, in our DFT code, 3 runs (156 atoms): 156 to 246 s each on 8 vCPUs (AMD EPYC, Intel Xeon).", "the molecule F₂ in each method, with its modes, in our DFT code (2 atoms): 183 s on 8 vCPUs (AMD EPYC).", "the molecule O₂ in each method, in our DFT code (2 atoms): 50 s on one H200.", "rough r²SCAN relaxations of a search, in our DFT code (156 atoms): 9 s on one H200.", "single points in r²SCAN, HSE06, DD-PBE0, HISS, with the search for lower states, in our DFT code (156 atoms): 1,916 s on 32 vCPUs (AMD EPYC).", "single points in HSE06, with the search for lower states, in our DFT code (156 atoms): 40 s on one H100.", "r²SCAN relaxation and single point, in our DFT code (156 atoms): 16 s on one H200."]}